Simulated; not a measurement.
{"material": "amorphous Sn₅₆Hf₂₃Al₂₁ oxide", "nominal_atomic_percent": {"Al": 7.25, "Hf": 7.94, "O": 65.46, "Sn": 19.34}, "how_its_cells_were_made": "The learned potential PET-MAD-S 1.6 cooled 6 melts of about 100 atoms (starting temperature 3400 to 4300 K) at 75 to 95 K/ps, with its pressure corrected to DFT's, to 45% of their starting temperature, and then to 300 K in a few ps. VASP, in r²SCAN+rVV10 without spin, then relaxed each glass's atoms and volume at 0 K. Springs kept the hot anions from pairing. So fast a quench leaves more disorder than a real glass has, and the composition may really crystallise or unmix.", "cell": "Number 5 of 6. One cell's values scatter about the glass's.", "atoms_in_the_cell": {"Al": 6, "Hf": 8, "O": 63, "Sn": 19}, "structure": {"method": "A learned potential's quench, last relaxed in r²SCAN+rVV10 by our DFT code.", "cubic_cell_side_angstrom": 10.681, "positions_angstrom": {"Al": [[0.29, 4.8, 6.76], [0.67, 8.49, 10.55], [7.62, 8.94, 5.57], [5.49, 6.48, 6.18], [8.61, 0.88, 3.53], [8.14, 3.92, 8.01]], "Hf": [[7.0, 3.44, 0.11], [1.45, 10.23, 7.28], [1.98, 5.84, 8.92], [0.82, 2.2, 4.34], [6.73, 3.79, 4.57], [3.65, 4.76, 4.17], [5.96, 6.48, 2.05], [3.64, 3.79, 0.38]], "O": [[1.07, 8.47, 6.63], [10.32, 0.39, 7.25], [1.88, 5.73, 6.85], [0.14, 8.42, 3.45], [8.3, 7.85, 4.34], [1.56, 9.55, 9.33], [6.52, 3.41, 8.74], [8.7, 10.26, 2.3], [7.58, 7.2, 9.55], [4.25, 0.33, 9.65], [1.87, 0.85, 5.74], [4.84, 2.68, 3.97], [9.65, 1.9, 2.28], [4.7, 1.81, 7.01], [8.48, 8.22, 6.93], [2.57, 8.79, 4.21], [0.51, 10.15, 0.89], [3.33, 4.71, 2.16], [3.5, 7.08, 9.1], [3.08, 10.14, 1.21], [7.22, 2.01, 3.45], [7.82, 6.96, 1.77], [7.12, 0.02, 7.58], [1.5, 0.73, 3.2], [0.39, 3.1, 6.28], [5.55, 5.1, 3.43], [2.67, 2.19, 0.63], [0.16, 1.65, 10.19], [10.19, 5.51, 1.42], [6.07, 10.51, 1.53], [7.67, 4.3, 1.74], [9.01, 2.4, 8.14], [0.61, 4.29, 8.52], [2.07, 1.3, 8.43], [5.3, 2.7, 1.07], [9.74, 8.08, 0.62], [5.38, 7.96, 3.18], [10.68, 6.02, 5.33], [4.92, 4.4, 5.83], [6.91, 5.74, 5.53], [5.11, 7.74, 0.61], [3.53, 4.13, 8.99], [1.68, 7.74, 1.26], [9.15, 5.11, 7.14], [5.52, 5.24, 0.2], [8.62, 4.54, 4.19], [7.89, 10.57, 5.02], [9.61, 1.62, 4.81], [2.13, 6.09, 3.76], [3.8, 9.94, 6.58], [8.48, 4.6, 9.75], [7.84, 1.73, 0.21], [3.94, 6.81, 5.38], [4.69, 0.12, 4.1], [0.32, 6.96, 9.51], [5.8, 8.99, 9.05], [5.98, 8.32, 5.98], [0.68, 3.88, 3.09], [2.01, 5.06, 0.11], [7.37, 2.96, 6.3], [2.62, 3.17, 4.85], [5.62, 5.84, 7.82], [9.1, 10.04, 9.72]], "Sn": [[0.34, 2.33, 8.25], [4.47, 8.82, 4.7], [1.67, 7.2, 5.34], [5.42, 6.82, 9.52], [4.79, 9.66, 0.35], [9.44, 0.64, 0.56], [5.1, 10.64, 7.9], [9.09, 8.31, 2.51], [1.6, 9.52, 2.58], [1.49, 5.77, 1.9], [3.69, 1.46, 5.27], [9.21, 6.32, 10.46], [5.53, 1.37, 2.58], [8.77, 6.24, 5.51], [1.99, 0.61, 10.4], [8.56, 1.23, 6.53], [4.93, 3.77, 7.68], [7.88, 9.02, 8.67], [9.46, 3.92, 2.48]]}}, "density": {"method": "The volume that VASP's r²SCAN+rVV10 gave after the learned potential's quench.", "known_error": "It was 4% from the measured density (root mean square) in 45 oxide glasses and dense films.", "g_per_cm3": 6.61}, "thermal_conductivity": {"method": "Calculated by the harmonic theory of Allen and Feldman, in r²SCAN+rVV10 without spin, by our plane-wave PAW DFT code. That relaxed the cell's atoms again at its volume, to 0.003 eV/Å, and found its force constants by perturbation theory, at 500 eV and Γ. They were interpolated to 4×4×4 wavevectors, with the long-ranged forces of the Born charges. A mode's diffusivity sums its couplings to the others by the heat flux, and we gave that sum's delta function a Gaussian's standard deviation of 1.2 meV, which is four spacings of the lower half of the modes. The modes have Bose–Einstein statistics, and the structure is frozen at every temperature. Anharmonicity, the long free paths of sound waves, any electrons' heat and a film's interfaces are left out.", "known_error": "It usually reads low, and it failed its check on films. For about 55 bulk oxide glasses at room temperature, it gave a median 0.8 of the measured value, and 0.65 to 1.1 for eight in ten. About a quarter of those were measured as diffusivities, which we multiplied by our own heat capacities. For 19 oxide and nitride films the median was 0.8 too, but that range was 0.5 to 1.6, and it predicted the changes between one laboratory's films no better than assuming none. In–Zn and In–Ga–Zn oxides read 0.45 to 0.75, and no oxide of Hf or Zr could be checked. Other temperatures are nearly unchecked, and the cold values can be much lower still, as Si₃N₄'s was at 100 K.", "at_300_k_w_per_m_k": 0.79, "along_x_y_and_z_at_300_k_w_per_m_k": [0.786, 0.782, 0.803], "by_temperature_w_per_m_k": {"100 K": 0.417, "150 K": 0.561, "200 K": 0.663, "250 K": 0.737, "300 K": 0.79, "400 K": 0.858, "500 K": 0.897, "600 K": 0.92}}, "dielectric_response": {"method": "Perturbation theory in r²SCAN+rVV10 by our DFT code, on a shifted 2×2×2 mesh, with the ions' part from the harmonic modes at Γ. One soft mode can dominate that part in a cell.", "known_error": "These weren't themselves checked against measurements. In 356 oxide cells both constants were a median 2% above those of a method in VASP, whose static constant erred by about 25% against measured oxides. That one was 1.6 to 1.8 times too high for five of nine films with much La or Zr, and only 0.4 to 0.6 of the four highest measured constants, those of Nb₂O₅, SrTa₂O₆, LaLuO₃ and a bismuth borate.", "electronic_dielectric_constant": 3.95, "static_dielectric_constant": 15.8, "mean_born_charges_e": {"Al": 2.91, "Hf": 4.88, "O": -2.14, "Sn": 4.12}}, "run_times": ["r²SCAN+rVV10 relaxation, perturbation theory with a field and Allen–Feldman sums in our DFT code (96 atoms): 625 s on 16 vCPUs (AMD EPYC)."]}